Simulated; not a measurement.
{"formula": "Gd2GeI2", "space_group": "P-3m1", "property": "band gap and magnetic moments under pressure", "method": {"name": "r²SCAN+rVV10, from cells of slightly less and more volume with the shape and atoms relaxed, at 0 K", "program": "dft", "known_error": "In our tests of r²SCAN on nine mostly stiff crystals without moments, the gap's dE/d ln V was on average 1.0 eV from the measured one and its dE/dP 7 meV per GPa, though a soft crystal's error per GPa can be many times that, and those tests say nothing of a magnet's slopes."}, "notes": ["Its molecules, chains or layers are only weakly bound to one another, so the modulus, and any slope per GPa, is rough.", "The slopes leave out spin–orbit coupling, which can change them.", "The remaining notes are on the crystal's structure and ground state.", "r²SCAN+rVV10 can choose the wrong magnetic order, or give one to a crystal that really has none."], "caution": "The crystal's structure or ground state is in some doubt; see the notes after the results.", "values": {"gap_slope_with_pressure_meV_per_GPa": -78.9, "gap_slope_with_log_volume_eV": 1.96, "least_direct_gap_slope_with_log_volume_eV": 1.96, "log_moment_slope_with_log_volume": 0.01, "hydrostatic_bulk_modulus_GPa": 24.8}, "structure": {"cell": {"a": 4.253, "c": 10.645}, "sites": [["Gd", "2d", "1/3", "2/3", 0.1484], ["Ge", "1a", 0, 0, 0], ["I", "2d", "1/3", "2/3", 0.6627]], "relaxed_in": "r²SCAN+rVV10", "starting_structure": "a calculated one from the Open Quantum Materials Database"}, "ground_state": {"method": "r²SCAN+rVV10", "program": "dft", "energy_above_hull_meV_per_atom": 0, "band_gap_eV": 0.36, "band_gap_with_spin_orbit_eV": 0.28, "magnetic_order": "antiferromagnetic"}, "notes_on_the_results": {"notes": ["With 1% less and more volume (steps of 0.01 in ln V), and the shape and atoms relaxed, in the same magnetic order, the pressure changes by +0.27 and −0.23 GPa, which is a bulk modulus of 24.8 GPa. Each 1% of volume changes a by 0.20% and c by 0.60%.", "The r²SCAN+rVV10 gap changes by −20 meV when squeezed and by +20 meV when stretched, so dE/d ln V is 1.96 eV and dE/dP is −78.9 meV per GPa.", "The gap stays direct, so the least direct gap has nearly the same slope.", "The integral of the spin density's size, which is 2.91 μB per atom, changes by −0.01% when squeezed and by +0.01% when stretched, so d ln m/d ln V is 0.01.", "The remaining notes are on the crystal's structure and ground state.", "In r²SCAN+rVV10, a gap as narrow as this crystal's is often half the real one, or less."]}, "run_times": {"this_property": ["r²SCAN+rVV10 relaxation in a fixed cell, 9 runs (10 atoms, 120 k-points, spin-polarised): from 18 s (1 step) to 54 s (4 steps) on 16 vCPUs, summing to 5.1 min.", "r²SCAN+rVV10 single point with band energies, 3 runs (10 atoms, 120 k-points, bands at 45 k-points, spin-polarised): 15 to 25 s each on 16 vCPUs (Intel Xeon), summing to 64 s.", "Together these used 99 vCPU-minutes."]}}